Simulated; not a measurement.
{"formula": "Zn3P2", "space_group": "P4_2/nmc", "property": "the band gap as a Kohn–Sham gap plus an explicit derivative discontinuity", "method": {"name": "the GLLB-SC potential, starting from the crystal as relaxed in r²SCAN", "program": "GPAW 26.7.0", "run_in": "GLLB-SC", "in_general": "Kuisma and colleagues' potential (2010) models exact exchange, and jumps when an electron is added. It runs self-consistently on the ground state's structure, in any antiferromagnetic order, without spin–orbit coupling. Against measured gaps (Tran and Blaha's list, 2017), at measured cells, ours err by 0.35 eV without bias for 29 common s–p semiconductors. They average 0.8 eV too high for 19 wide-gap insulators, and 0.9 too low for four copper(I) compounds. GPAW gives the levels and the discontinuity, and our own scripts find the band edges. Any check in JDFTx uses pseudopotentials from an atomic solver of our own, since it can't read GPAW's files."}, "values": {"band_gap_in_GLLB-SC_in_eV": 0.64, "excess_of_the_least_direct_gap_over_the_band_gap_in_GLLB-SC_in_eV": 0}, "structure": {"origin_choice": 2, "cell": {"a": 8.03, "c": 11.336}, "sites": [["Zn", "8g", 0.25, 0.0335, 0.1354], ["Zn", "8g", 0.25, 0.5029, 0.3972], ["Zn", "8g", 0.25, 0.5336, 0.8568], ["P", "4c", 0.75, 0.25, 0.0029], ["P", "4d", 0.25, 0.25, 0.4957], ["P", "8f", 0.0038, 0.9962, 0.25]], "relaxed_in": "r²SCAN", "starting_structure": "a measured one from the Crystallography Open Database"}, "notes_on_the_results": {"notes": ["Band gap in GLLB-SC, by GPAW, on the structure that r²SCAN gave: 0.64 eV, direct, at Γ.", "The Kohn–Sham levels lie 0.45 eV apart, and the derivative discontinuity raises the empty ones by 0.19 eV.", "Band gap in r²SCAN itself, by our DFT code in the ground state: 0.68 eV, direct, at Γ."]}, "run_times": {"this_calculation": ["GPAW, GLLB-SC ground state and band-edge search (40 atoms, 36 k-points): 35 min on 16 vCPUs (AMD EPYC)."]}}